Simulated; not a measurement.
{"title": "Infrared bands before and after a step. Further dissociation, on bare monoclinic HfO₂(-111): first HfCl₄ dissociates at its bond to Cl; and in this step the fragment gives Cl to the face", "sort": "further dissociation", "process": "Steps of this sort occur in chemical vapour and atomic layer deposition. These molecules and this surface are one of many combinations that were calculated for comparison, and need not be a working process.", "equation": "HfCl₃* → HfCl₂* + Cl*", "notation": "A star marks what is bound to the surface.", "surface": "bare monoclinic HfO₂(-111), carrying the product of HfCl₄ → HfCl₃* + Cl*. Its Hf atom is bonded to two O of the face's own", "molecules": ["HfCl₄, hafnium tetrachloride"], "series": [{"series": "on several surfaces: first HfCl₄ dissociates at its bond to Cl; and in this step the fragment gives Cl to the face", "what_changes": "the surface", "here": "bare monoclinic HfO₂(-111)"}, {"series": "on bare monoclinic HfO₂(-111): first MCl₄ dissociates at its bond to Cl; and in this step the fragment gives Cl to the face", "what_changes": "the central atom M", "here": "Hf"}, {"series": "on bare monoclinic HfO₂(-111): first HfL₄ dissociates at its bond to L; and in this step the fragment gives L to the face", "what_changes": "the ligand L", "here": "Cl"}, {"series": "on bare monoclinic HfO₂(-111): HfCl₄ loses one Cl after another, the first as it arrives from the gas", "what_changes": "the number of ligands already lost", "here": 1}], "method": {"structures": "The slab was cut from the bulk crystal, with 3 trilayers, of which the lowest is held. Its back is bare and relaxed. The cell has r²SCAN+rVV10's own lattice constants. A learned potential (or in a few steps a rule) proposed the step's product, and r²SCAN+rVV10 in our DFT code relaxed it and the surface before the step. Lower forms may exist. The periodic cell is 11.87 by 12.09 Å at 114°, with about 10 Å of vacuum along z. For this record each method relaxed all but the 36 held atoms again, in that same cell, by our quasi-Newton optimiser on VASP's forces, to 0.015 eV/Å unless a doubt says otherwise.", "dft": "Plane-wave PAW DFT in VASP 6.6.1, with a cutoff of 520 eV, the Γ point alone, Gaussian smearing of 0.01 eV, a dipole correction, and no spin unless a note says so. A value is r²SCAN+rVV10's unless it names another method.", "vibrations": "Each method's force constants are from central differences of its forces, at ±0.03 Å, or ±0.015 Å for an H on C, N, O, F or another H. Only the atoms whose positions are listed move: the added and the reacting groups, some other groups whose bond to H the step stretches, shortens or turns, and some of the atoms that hold them. The others are held in place, and atoms that a translation of the slab relates share their constants.", "bands": "A band gathers nearby modes with one assignment, and gives their summed intensity and their mean wavenumber, weighted by the intensities of r²SCAN+rVV10's modes. Another method's modes, and those with every moving H replaced by D, are matched by overlap, and left out where that is poor. Modes under 300 cm⁻¹ aren't given, nor the slab's own, nor most that are dark because like groups move out of phase. A band's coupling is the kinetic energy that the held neighbours would have as free masses, as a share of its own. It's stated from 4%, where the band is less sure, and the band is left out from 8%, or from 30% for a ligand's own motion. Some that are given still lie among the slab's own phonons, and would mix with them.", "assignments": "Our code makes the assignments, by each bond's share of the potential energy and the bends' kinetic energies. Shares are rough for bends, and for bonds in a ring or a bridge, so a name with a share under half is unsure too. “On” lists a group's bonded neighbours, and a dash says nothing of a bond's order. Symmetric and antisymmetric compare a bridge's bonds to like atoms, and otherwise the like bonds of the atom that is named first. A skeletal bend changes the directions of the named atom's bonds to heavy atoms. Its share is scaled down above 1100 cm⁻¹, where such motion is mostly recoil. A force constant is the Cartesian one between the bond's two atoms, along the bond, and not a valence one.", "intensities": "An intensity is the usual double-harmonic one, per mole of cells, for only the named directions of the field. The normal one is from the slope of the whole cell's dipole, so it includes the slab's screening, and is that for a field in the vacuum. The in-plane one sums both directions, from PBEsol's Born charges by perturbation theory, with no dipole correction. These are rough on so few k-points, and what their sum misses zero by is taken off the slab's own heavy atoms."}, "known_errors": ["Against 27 measured bands of groups on oxides and nitrides, mostly as powders or films, r²SCAN+rVV10's wavenumbers (with anharmonicity for stretches of H, and otherwise harmonic) are a median 1.5% off, or 27 cm⁻¹, with 11 too high. 25 are within 6%, and the worst is 9% off. Of 24 differences of 20 cm⁻¹ or more between like bands, 19 have the right sign, and their median error is 60%. 2 more measured bands couldn't be matched with a calculated one. 1 hadn't finished, and couldn't turn the verdict. That missed our marks, which were a median of 2.5%, nine in ten within 6%, four signs in five, and differences to 50%.", "Intensities weren't checked on surfaces. In 21 measured bands of 8 small gases, r²SCAN+rVV10's are a median 18% off, and lie between 0.7 and 1.6 times the measured ones, which are themselves unsure by 10 to 20%.", "On 10 structures, letting one more shell of atoms move moved the bands above 1200 cm⁻¹ by a median of under 0.1% (at most 0.9%), and moved or split the lower ones by a median 0.7% (at most 7.4%). The former's intensities of over 10 km/mol changed by a median of under 1% (at most 87%).", "On 10 structures, a cutoff of 800 eV with finer grids (or on a metal a finer k-mesh and semicore shells) moved the bands above 1200 cm⁻¹ by a median 0.4% (at most 0.9%), and moved or split the lower ones by a median 0.2% (at most 2.1%). The former's intensities of over 10 km/mol changed by a median 3% (at most 25%).", "Wavenumbers are unscaled, and are for this one structure at rest, with its periodic images moving in phase. Overtones, Fermi resonances, line widths, temperature, other conformers and sites, and coupling to groups that are held are all left out."], "before_the_step": {"moving_atoms": "Hf₆O₃Cl₄", "modes_given": "2 of 39", "bands": [{"assignment": "antisymmetric Hf–O stretch of O on three Hf", "at": "O107", "share_percent": 48, "mixed_with": "skeletal bend at Hf on seven O (24%)", "modes": 1, "harmonic_per_cm": {"r²SCAN+rVV10": 704, "rev-vdW-DF2": 684, "PBEsol": 687}, "normal_intensity_km_per_mol": {"r²SCAN+rVV10": 65, "rev-vdW-DF2": 55, "PBEsol": 59}, "in_plane_intensity_km_per_mol": {"PBEsol": 700}, "bond_Å": {"r²SCAN+rVV10": 1.95, "rev-vdW-DF2": 1.961, "PBEsol": 1.953}, "force_constant_eV_per_Å2": 16.4}, {"assignment": "Hf–Cl stretch of Cl on Hf", "at": "Cl111", "modes": 1, "harmonic_per_cm": {"r²SCAN+rVV10": 398, "rev-vdW-DF2": 389, "PBEsol": 393}, "normal_intensity_km_per_mol": {"r²SCAN+rVV10": 34, "rev-vdW-DF2": 30, "PBEsol": 31}, "in_plane_intensity_km_per_mol": {"PBEsol": 83}, "bond_Å": {"r²SCAN+rVV10": 2.311, "rev-vdW-DF2": 2.319, "PBEsol": 2.308}, "force_constant_eV_per_Å2": 16.0}], "strongest_left_out_for_their_coupling": ["antisymmetric Hf–O stretch of O on four Hf", "Hf–O stretch of O on four Hf", "Hf–Cl stretch of Cl on Hf"], "agreement": "rev-vdW-DF2's wavenumbers lie a mean 2.6% below r²SCAN+rVV10's. PBEsol's wavenumbers lie a mean 1.8% below r²SCAN+rVV10's.", "positions_Å": "Hf83 2.05 9.05 11.87; Hf89 2.64 13.01 12.15; Hf92 5.18 10.63 12.41; O94 0.66 12.42 12.36; Hf97 -0.65 10.87 12.76; Hf98 5.11 7.05 12.65; O104 3.70 9.03 13.29; O107 1.25 10.00 13.56; Hf109 2.78 10.09 14.77; Cl110 -1.22 10.79 15.12; Cl111 2.27 8.71 16.55; Cl112 5.21 10.70 15.09; Cl113 2.41 12.54 14.87"}, "after_the_step": {"moving_atoms": "Hf₉O₃Cl₄", "modes_given": "5 of 48", "bands": [{"assignment": "antisymmetric Hf–O stretch of O on two Hf", "at": "O94", "share_percent": 75, "modes": 1, "harmonic_per_cm": {"r²SCAN+rVV10": 768, "rev-vdW-DF2": 746, "PBEsol": 755}, "normal_intensity_km_per_mol": {"r²SCAN+rVV10": 130, "rev-vdW-DF2": 120, "PBEsol": 120}, "in_plane_intensity_km_per_mol": {"PBEsol": 380}, "bond_Å": {"r²SCAN+rVV10": 1.939, "rev-vdW-DF2": 1.948, "PBEsol": 1.939}, "force_constant_eV_per_Å2": 18.4}, {"assignment": "antisymmetric Hf–O stretch of O on three Hf", "at": "O107", "share_percent": 46, "mixed_with": "antisymmetric Hf–O stretch of O on two Hf (23%); skeletal bend at Hf on seven O (21%)", "coupling_percent": 8, "modes": 1, "harmonic_per_cm": {"r²SCAN+rVV10": 640, "rev-vdW-DF2": 623, "PBEsol": 627}, "normal_intensity_km_per_mol": {"r²SCAN+rVV10": 2.1, "rev-vdW-DF2": 1.9, "PBEsol": 3.2}, "in_plane_intensity_km_per_mol": {"PBEsol": 850}, "bond_Å": {"r²SCAN+rVV10": 2.047, "rev-vdW-DF2": 2.054, "PBEsol": 2.048}, "force_constant_eV_per_Å2": 8.4}, {"assignment": "antisymmetric Hf–O stretch of O on four Hf", "at": "O104", "coupling_percent": 8, "modes": 1, "harmonic_per_cm": {"r²SCAN+rVV10": 563, "rev-vdW-DF2": 544, "PBEsol": 548}, "normal_intensity_km_per_mol": {"r²SCAN+rVV10": 21, "rev-vdW-DF2": 18, "PBEsol": 18}, "in_plane_intensity_km_per_mol": {"PBEsol": 290}, "bond_Å": {"r²SCAN+rVV10": 2.104, "rev-vdW-DF2": 2.115, "PBEsol": 2.104}, "force_constant_eV_per_Å2": 7.4}, {"assignment": "symmetric Hf–O stretch of O on two Hf", "at": "O94", "modes": 1, "harmonic_per_cm": {"r²SCAN+rVV10": 498, "rev-vdW-DF2": 481, "PBEsol": 489}, "normal_intensity_km_per_mol": {"r²SCAN+rVV10": 14, "rev-vdW-DF2": 13, "PBEsol": 12}, "in_plane_intensity_km_per_mol": {"PBEsol": 110}, "bond_Å": {"r²SCAN+rVV10": 1.963, "rev-vdW-DF2": 1.974, "PBEsol": 1.963}, "force_constant_eV_per_Å2": 15.5}, {"assignment": "Hf–Cl stretch of Cl on Hf", "at": "Cl111", "share_percent": 72, "coupling_percent": 7, "modes": 1, "harmonic_per_cm": {"r²SCAN+rVV10": 390, "rev-vdW-DF2": 379, "PBEsol": 383}, "normal_intensity_km_per_mol": {"r²SCAN+rVV10": 56, "rev-vdW-DF2": 51, "PBEsol": 50}, "in_plane_intensity_km_per_mol": {"PBEsol": 57}, "bond_Å": {"r²SCAN+rVV10": 2.332, "rev-vdW-DF2": 2.339, "PBEsol": 2.328}, "force_constant_eV_per_Å2": 14.8}], "strongest_left_out_for_their_coupling": ["antisymmetric Hf–O stretch of O on four Hf", "Hf–O stretch of O on four Hf", "Hf–Cl stretch of Cl on Hf"], "agreement": "rev-vdW-DF2's wavenumbers lie a mean 3.0% below r²SCAN+rVV10's, and it agrees on the order of 6 of 6 pairs of bands 20 to 200 cm⁻¹ apart. PBEsol's wavenumbers lie a mean 2.0% below r²SCAN+rVV10's, and it agrees on the order of 6 of 6 pairs of bands 20 to 200 cm⁻¹ apart.", "positions_Å": "Hf82 1.54 1.74 12.06; Hf83 7.01 -1.90 11.88; Hf89 7.82 2.04 12.14; Hf90 1.28 -1.68 12.16; Hf91 4.46 3.49 12.57; Hf92 10.13 -0.35 12.36; O94 7.33 1.39 13.95; Hf97 4.18 -0.42 12.68; Hf98 10.08 -3.90 12.63; O104 8.55 -1.77 13.29; O107 5.98 -0.97 13.54; Hf109 7.60 -0.38 14.63; Cl110 1.96 -0.22 14.26; Cl111 6.85 -0.79 16.80; Cl112 10.08 -0.08 15.04; Cl113 4.67 3.25 14.93"}, "run_times": ["r²SCAN+rVV10 relaxation in VASP, after a rough warm-up in PBEsol, 2 runs (113 atoms): 1,326 to 2,028 s each on 32 vCPUs (AMD EPYC, Intel Xeon).", "r²SCAN+rVV10 force constants and dipole derivatives by finite differences in VASP, after a rough warm-up in PBEsol, 14 runs (113 atoms): 1,906 to 12,469 s each on 32 vCPUs (AMD EPYC, Intel Xeon).", "rev-vdW-DF2 relaxation in VASP, after a rough warm-up in PBEsol, 2 runs (113 atoms): 4,040 to 4,483 s each on 16 vCPUs (AMD EPYC).", "rev-vdW-DF2 force constants and dipole derivatives by finite differences in VASP, after a rough warm-up in PBEsol, 11 runs (113 atoms): 1,845 to 14,244 s each on 16 vCPUs (AMD EPYC).", "PBEsol relaxation in VASP, after a rough warm-up in PBEsol, 2 runs (113 atoms): 906 to 1,669 s each on 16 vCPUs (AMD EPYC).", "PBEsol force constants and dipole derivatives by finite differences in VASP, after a rough warm-up in PBEsol, 11 runs (113 atoms): 1,167 to 16,039 s each on 16 vCPUs (AMD EPYC, Intel Xeon).", "PBEsol Born charges by perturbation theory in VASP, after a rough warm-up in PBEsol, 2 runs (113 atoms): 6,474 to 8,053 s each on 16 vCPUs (AMD EPYC, Intel Xeon)."]}